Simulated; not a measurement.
{"film": "amorphous WO₃", "guest": "Fe", "method": "Plane-wave PAW DFT in our DFT code, at Γ, in fixed periodic cells with one added atom of the guest. Many starts were proposed by a learned potential, and r²SCAN found every structure here, with a cutoff of 330 eV, coarse grids and a held total spin. Energies are single points at those structures, with a free spin and the program's search for lower electronic states, in r²SCAN, r²SCAN+rVV10 and PBEsol at 570 eV, and in HSE06 and DD-PBE0 at 510 eV. (The cutoffs are smooth, and the program's warnings quote their upper ends, 10% higher.) Another method may prefer another site, spin or path than r²SCAN's. DD-PBE0 is PBE0 with 1/ε∞ of exact exchange, here 0.29. A full shell with a wide gap was tested for a magnetic state only in r²SCAN. There is no spin–orbit coupling, and no thermal or zero-point term. A cell's highest filled and lowest empty Kohn–Sham levels are given where they lie at the guest, shifted for its images, which can put them outside the gap.", "cells": "The film is modelled by 6 periodic cells, with no surface, which were chosen from 7 for a low energy and a wide gap. First the learned potential PET-MAD-S 1.6 quenched them from the melt at a median rate of about 70 K/ps, with springs to keep hot anions from pairing. r²SCAN, in an earlier build of our DFT code, then aged each by keeping whichever of over 100 local disturbances lowered it, and r²SCAN+rVV10 relaxed it to zero stress. The cells that are wide enough to use are open ones, with large voids and many terminal O. This record uses 2 of them.", "check_against_measurements": "We found no measured energy of solution or charge level to check these against. Ten ions' bonds in silica, two silicate glasses and As₂Se₃ were a mean of 3.7% from those in X-ray absorption, and mostly too long, which missed our mark of 3%. The measured ions have compensating charges nearby, which these lack, and six are in a glass of another composition.", "known_errors": "Cells scatter by a median 0.14 eV, and in 10 trials another seed's first search moved the stablest energy by a mean of 0.15 eV (each about 6% of a typical one), and at worst by 0.65 eV. In cells four times as large, 9 energies at charge +1 moved by a mean of 0.02 eV (about 1%), 16 at +2 by 0.10 eV (2%), and 10 at higher charges by 0.25 eV (5%), and at worst by 0.53 eV. About a tenth of charged sites have a potential that is centred away from the guest, and can be further off. VASP's r²SCAN, at the same structures, differed from 21 energies of solution by a mean of 0.04 eV (1.5%). A search twice as hard found a site over 0.1 eV lower for 16 of 81 charges, and ended that much higher for 3. Real films have rarer and deeper sites, and other defects, than a few small cells do, and their density may differ.", "film_alone": {"atoms_in_a_cell": {"O": 81, "W": 27}, "density_g_per_cm3": 5.0, "gap_at_Γ_eV": {"r²SCAN": 2.71, "r²SCAN+rVV10": 2.71, "PBEsol": 2.35, "HSE06": 3.7, "DD-PBE0": 4.81}}, "definitions": "An energy of solution is that of moving one atom from its own crystal (ferromagnetic bcc Fe, relaxed in each semilocal method on a dense mesh), or from the vacuum, to the lowest site found in a cell. Any electrons go to or from the middle of that method's gap. A real contact sets another Fermi level, and each eV higher adds the charge × 1 eV, so a negative energy needn't mean that the metal dissolves. A charge is the whole cell's, and needn't be the guest's oxidation state. Its images are corrected by Kumagai and Oba's scheme. Charges from −1 to +3 were tried. A learned potential relaxed over 100 starts in a cell, in its voids and its bonds, and at each charge r²SCAN relaxed the lowest few and some others. In cell 1 r²SCAN also started from low sites found there for In, Cu and Pt. In cell 2 r²SCAN also started from low sites found there for Mn, Cu and Co. The guest replaces no atom, so a slow reaction with the film could end lower. A charge has values only if r²SCAN leaves no loose electron, hole or spin in the film in at least half of the cells, though the film's own bonds may take up or give a pair of electrons. A level under 0 or over the gap lies in a band. Two of the film's atoms count as bonded up to 0.33 Å over their covalent radii's sum, unless both are Si, Ge, B or P and they share two or more N, O or C neighbours. A bond is listed as broken or made only if their distance also changes by over 0.5 Å, and a metal's contacts with metals, Si or Ge aren't listed.", "stablest_charge_at_mid-gap": {"r²SCAN": "+3", "r²SCAN+rVV10": "+3", "PBEsol": "+3", "HSE06": "+3", "DD-PBE0": "+3"}, "its_mean_energy_of_solution_eV": {"from_its_crystal": {"r²SCAN": -4.31, "r²SCAN+rVV10": -4.13, "PBEsol": -2.98}, "from_the_free_atom": {"r²SCAN": -8.94, "r²SCAN+rVV10": -9.01, "PBEsol": -8.64, "HSE06": -9.07, "DD-PBE0": -9.24}}, "references'_moments_μB": {"the_free_atom": 4.0, "an_atom_of_its_crystal": {"r²SCAN": 2.6, "r²SCAN+rVV10": 2.6, "PBEsol": 2.1}}, "mean_charge_levels_over_the_valence_edge_eV": {"r²SCAN+rVV10": {"+3/+2": 2.02}, "PBEsol": {"+3/+2": 1.6}, "HSE06": {"+3/+2": 2.41}, "DD-PBE0": {"+3/+2": 3.04}}, "methods_agree_on": {"the_stablest_charge": true, "the_sign_from_its_crystal": true, "the_sign_from_the_free_atom": true}, "by_charge": {"+2": {"mean_from_its_crystal_eV": {"r²SCAN": -3.73, "r²SCAN+rVV10": -3.46, "PBEsol": -2.56}, "mean_from_the_free_atom_eV": {"r²SCAN": -8.36, "r²SCAN+rVV10": -8.35, "PBEsol": -8.22, "HSE06": -8.51, "DD-PBE0": -8.61}, "r²SCAN_lowest_sites": {"cell 1": {"from_its_crystal_eV": -4.09, "charge_correction_in_that_eV": 0.33, "film's_bonds_changed": {"broken": {"W–O": 11}, "made": {"W–O": 9}}, "neighbours_Å": "O 1.95, O 1.95, O 2.02, O 2.02, O 2.04", "guest's_Bader_charge_e": 1.69, "cell's_moment_μB": 4.0, "guest's_Hirshfeld_moment_μB": 3.72, "highest_filled_level": {"over_the_film's_valence_edge_eV": 2.07, "share_on_the_guest": 0.62}, "atoms_within_3.6_Å_of_the_guest_xyz": "O 0.43 1.86 0.35; O -0.94 -1.67 0.35; O -1.05 0.14 -1.72; O 0.78 -0.38 1.83; O 1.84 -0.27 -0.85; W 2.11 2.37 0.03; O 1.38 -3.01 0.97; W -0.55 -3.29 0.91; O 2.76 1.38 1.62; W 2.27 -0.02 2.68"}, "cell 2": {"charge_correction_in_that_eV": 0.36, "film's_bonds_changed": {"broken": {"W–O": 10}, "made": {"W–O": 9}}, "neighbours_Å": "O 1.89, O 1.92, O 1.92, O 1.96", "guest's_Bader_charge_e": 1.61, "cell's_moment_μB": 4.0, "guest's_Hirshfeld_moment_μB": 3.61, "highest_filled_level": {"over_the_film's_valence_edge_eV": 1.99, "share_on_the_guest": 0.73}, "atoms_within_3.6_Å_of_the_guest_xyz": "O -0.45 -1.73 -0.60; O 0.43 0.85 -1.66; O 1.36 0.60 1.23; O -1.49 0.84 0.94; O -0.09 -1.09 2.98; W 1.24 0.44 2.96; W -0.53 1.87 -2.74; O -2.11 1.80 -1.91; W -0.49 -2.93 -1.89"}}}, "+3": {"mean_from_its_crystal_eV": {"r²SCAN": -4.31, "r²SCAN+rVV10": -4.13, "PBEsol": -2.98}, "mean_from_the_free_atom_eV": {"r²SCAN": -8.94, "r²SCAN+rVV10": -9.01, "PBEsol": -8.64, "HSE06": -9.07, "DD-PBE0": -9.24}, "r²SCAN_lowest_sites": {"cell 1": {"from_its_crystal_eV": -4.71, "charge_correction_in_that_eV": 0.58, "film's_bonds_changed": {"broken": {"W–O": 11}, "made": {"W–O": 9}}, "neighbours_Å": "O 1.91, O 1.92, O 1.93, O 1.98, O 1.98", "cell's_moment_μB": 5.0, "guest's_Hirshfeld_moment_μB": 4.08, "highest_filled_level": {"over_the_film's_valence_edge_eV": -0.26, "share_on_the_guest": 0.27}, "lowest_empty_level": {"over_the_film's_valence_edge_eV": 1.74, "share_on_the_guest": 0.68}, "atoms_within_3.6_Å_of_the_guest_xyz": "O 1.74 -0.22 -0.77; O -1.00 -1.60 0.35; O 0.28 1.88 0.36; O 0.63 -0.27 1.85; O -1.12 0.22 -1.62; W 1.96 2.42 0.06; O 1.27 -2.97 1.03; O 2.61 1.44 1.65; W -0.70 -3.24 0.94; W 2.15 0.05 2.73"}, "cell 2": {"from_its_crystal_eV": -3.91, "charge_correction_in_that_eV": 0.75, "film's_bonds_changed": {"broken": {"W–O": 3}, "made": {"W–O": 1}}, "neighbours_Å": "O 1.86, O 1.88, O 1.90, O 2.07, O 2.10", "cell's_moment_μB": 5.0, "guest's_Hirshfeld_moment_μB": 4.1, "lowest_empty_level": {"over_the_film's_valence_edge_eV": 1.52, "share_on_the_guest": 0.75}, "atoms_within_3.6_Å_of_the_guest_xyz": "O -1.53 1.02 -0.29; O -0.77 -1.18 1.24; O 1.76 -0.32 -0.63; O 0.82 0.97 1.63; O -0.47 -1.21 -1.66; W -3.32 0.80 0.03; O -3.10 -0.68 -1.34; W -1.95 -2.07 -1.98; O 1.91 -2.93 -0.05; W 3.17 -1.41 -0.55; W -0.61 -1.99 2.83; O -2.20 -2.84 -0.22"}}}}, "charges_with_no_value": {"−1": "In r²SCAN an electron lies in the film, away from the guest, in most or all of the cells.", "0": "In r²SCAN an electron lies in the film, away from the guest, in most or all of the cells.", "+1": "In r²SCAN an electron lies in the film, away from the guest, in most or all of the cells."}, "doubts": ["Some of these results are doubtful; see the notes after them."], "notes_on_the_results": {"doubts": ["At charge +2 in cell 1, the film ends 0.30 eV lower in r²SCAN once the guest is taken out again, and that gain isn't counted.", "At charge +2 in cell 2, the film ends 1.16 eV lower in r²SCAN once the guest is taken out again, and that gain isn't counted.", "At charge +3 in cell 1, the film ends 0.30 eV lower in r²SCAN once the guest is taken out again, and that gain isn't counted.", "At charge +3 in cell 2, a site that was lower only by the film's own settling was passed over."]}, "run_times": ["the guest's starting places, by geometry alone, 2 runs: 6 to 7 s each on 4 vCPUs (AMD EPYC 9755).", "relaxations with a learned potential, and not DFT, 20 runs (109 atoms): 6 to 19 s each on one shared H100.", "relaxations at each charge, in r²SCAN at the searches' cutoff, in our DFT code, 2 runs (109 atoms): 356 to 471 s each on one H100.", "relaxations at each charge, in r²SCAN at the searches' cutoff, in our DFT code, 6 runs (109 atoms): 1,038 to 2,207 s each on 4 vCPUs (AMD EPYC 9755).", "single points in r²SCAN, then r²SCAN+rVV10, then PBEsol, with the search for lower states, in our DFT code, 6 runs (108 to 109 atoms): 149 to 921 s each on 8 vCPUs (AMD EPYC, AMD EPYC 9755).", "single points in HSE06, then DD-PBE0, with the search for lower states, in our DFT code, 2 runs (108 atoms): 16 to 29 s each on one H200.", "relaxations of the film with the guest taken out, in r²SCAN at the searches' cutoff, in our DFT code, 7 runs (108 atoms): 255 to 493 s each on 4 vCPUs (AMD EPYC 9755).", "single points in r²SCAN, with the search for lower states, in our DFT code, 7 runs (108 atoms): 117 to 450 s each on 8 vCPUs (AMD EPYC 9755).", "single points in HSE06, then DD-PBE0, with the search for lower states, in our DFT code, 4 runs (109 atoms): 36 to 90 s each on one H100.", "the free atom in r²SCAN, in our DFT code (1 atoms): 56 s on 8 vCPUs (AMD EPYC).", "the free atom in r²SCAN+rVV10, in our DFT code (1 atoms): 90 s on 8 vCPUs (AMD EPYC).", "the free atom in PBEsol, in our DFT code (1 atoms): 75 s on 8 vCPUs (AMD EPYC).", "the free atom in HSE06, in our DFT code (1 atoms): 60 s on 8 vCPUs (AMD EPYC).", "the free atom in DD-PBE0, in our DFT code (1 atoms): 120 s on 8 vCPUs (AMD EPYC 9755).", "the guest's own crystal, relaxed in r²SCAN, in our DFT code (1 atoms): 8 s on 8 vCPUs (AMD EPYC).", "the guest's own crystal, relaxed in r²SCAN+rVV10, in our DFT code (1 atoms): 10 s on 8 vCPUs (AMD EPYC).", "the guest's own crystal, relaxed in PBEsol, in our DFT code (1 atoms): 7 s on 8 vCPUs (AMD EPYC)."]}